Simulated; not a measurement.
{"formula": "MgNiSiO4", "space_group": "Pnma", "property": "electronic permittivity and Born charges", "method": {"name": "HSE06 perturbation theory, with the ions held, on the structure from r²SCAN+U (U = 2.4 eV on Ni), in its magnetic order and averaged over that order's domains", "program": "dft", "known_error": "In our tests of HSE06 on 15 magnetic insulators, beside four in which it gave no value or didn't finish, the electronic permittivity was typically 6% from the measured one, and no crystal's mean error was much over 10%, except in two compounds of Eu, whose values were 20 and 51% too high."}, "notes": ["The indices and the reflectance, at normal incidence, hold well below the gap and above the vibrations, and the polarisability is by Clausius and Mossotti's relation. A single permittivity is a mean over directions, and the single index and the reflectance follow from the mean electronic permittivity. The principal indices are listed lowest first, and the birefringence is their spread.", "Tensors have x along a and y in the plane of a and b, and a Born tensor is that of the atom at its site's listed position, with a row for each direction of the field. An element's sites are numbered in the structure's order.", "The structure's stability wasn't tested in HSE06.", "The remaining notes are on the crystal's structure and ground state.", "In our tests on oxides of divalent Mn or Ni, the gap in r²SCAN with a U was mostly too narrow, by up to 1.8 eV.", "r²SCAN+U can choose the wrong magnetic order, or give one to a crystal that really has none."], "structure": {"cell": {"a": 10.207, "b": 5.944, "c": 4.739}, "sites": [["Mg", "4c", 0.2246, 0.25, 0.4883], ["Ni", "4a", 0, 0, 0], ["Si", "4c", 0.407, 0.25, 0.9243], ["O", "4c", 0.0551, 0.25, 0.7188], ["O", "4c", 0.4065, 0.25, 0.266], ["O", "8d", 0.1627, 0.5319, 0.2754]], "relaxed_in": "r²SCAN+U (U = 2.4 eV on Ni)", "starting_structure": "a calculated one from the Open Quantum Materials Database"}, "values": {"electronic_permittivity": 3.07, "refractive_index": 1.75, "principal_refractive_indices": [1.697, 1.758, 1.799], "birefringence": 0.102, "reflectance_below_the_gap": 0.075, "electronic_polarisability_Å3_per_formula_unit": 7.0, "electronic_permittivity_tensor": [[2.88, 0, 0], [0, 3.09, 0], [0, 0, 3.24]], "born_charges_e": [{"site": "Mg", "mean": 2.19, "tensor": [[2.48, 0, 0.15], [0, 2.08, 0], [-0.06, 0, 2.0]]}, {"site": "Ni", "mean": 1.94, "tensor": [[1.56, -0.32, 0.13], [-0.37, 2.07, -0.24], [0.03, -0.04, 2.2]]}, {"site": "Si", "mean": 3.0, "tensor": [[2.41, 0, 0.05], [0, 2.97, 0], [-0.13, 0, 3.62]]}, {"site": "O1", "mean": -1.75, "tensor": [[-1.72, 0, -0.04], [0, -1.74, 0], [0.03, 0, -1.8]]}, {"site": "O2", "mean": -1.83, "tensor": [[-1.34, 0, -0.17], [0, -1.61, 0], [-0.16, 0, -2.56]]}, {"site": "O3", "mean": -1.77, "tensor": [[-1.7, 0.21, -0.02], [0.18, -1.89, -0.15], [-0.09, -0.05, -1.73]]}]}, "ground_state": {"method": "r²SCAN+U", "program": "dft", "energy_above_hull_meV_per_atom": 0, "magnetic_order": "antiferromagnetic"}, "run_times": {"this_property": ["HSE06 single point (56 atoms, 8 k-points, spin-polarised): 94 s on 16 vCPUs (AMD EPYC).", "HSE06 DFPT permittivity and Born charges with their ground state (56 atoms, 8 k-points, further k-points of its own for the field's response, spin-polarised): 7.2 min on 32 vCPUs (AMD EPYC).", "Together these used 4.2 vCPU-hours."]}}